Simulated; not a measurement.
{"formula": "Zr2PTe", "space_group": "P6_3/mmc", "property": "optical response and colour of a metal", "method": {"name": "r²SCAN", "program": "dft", "known_error": "In our tests on 21 metals, its reflectance near 633 nm missed the measured one by 4 percentage points in the median, but by 19 to 28 in copper, TiN and AuAl₂, and in an earlier test by 38 in VN."}, "notes": ["The spectrum is that of independent particles, without local fields or spin–orbit coupling. The free electrons' damping isn't calculated, but taken as 0.1 eV. The transitions between bands are smeared by 0.1 eV, and their lifetimes, which would smooth peaks and dips, are left out.", "A reflectance is a flat surface's at normal incidence, and the colour is that of its mirror reflection in daylight. They and ε are means over polarisations. The film is free-standing and has that mean ε, and the sunlight is AM1.5G. The sphere is far smaller than the wavelength, and a value for a range is a mean over photon energy. The dip is the lowest clear local minimum from 390 to 750 nm, and its place is only rough.", "The lowest plasmon is taken as the first energy at which ε₁ rises through zero with an ε₂ under 2, or under 5 if that zero is sharp. The strongest peak of energy loss can lie far higher. Over 8 eV ε₁ often grazes zero, so the plasmon can be many eV wide, and another zero could have counted. Its energy hasn't been tested against measurement."], "values": {"unscreened_plasma_energy_of_free_electrons_eV": 4.05, "least_unscreened_plasma_energy_over_polarisations_eV": 3.03, "polarisation_of_plasmon_and_onset": "across c", "lowest_plasmon_eV": 18.4, "interband_onset_eV": null, "reflectance_percent": {"450 nm": 36, "550 nm": 40, "633 nm": 41, "650 nm": 43}, "permittivity_at_633_nm": {"ε1": 1.9, "ε2": 10}, "dip_in_reflectance": {"wavelength_nm": 410, "reflectance_percent": 35}, "interband_ε2": {"0.5 eV": 24, "0.75 eV": 31, "1 eV": 40, "1.25 eV": 24, "1.5 eV": 16, "2 eV": 9.9, "3 eV": 9.8, "5 eV": 11}, "colour_CIELAB": {"L*": 69, "a*": 0, "b*": 5, "C*": 5}, "sunlight_absorbed_by_an_opaque_piece_percent": 49, "daylight_through_a_10_nm_film_percent": 38, "width_of_hyperbolic_range_eV": 0.0, "absorption_of_a_small_sphere_in_water_um2_per_um3": {"400 to 700 nm": 18, "700 to 1350 nm": 7.3}, "mean_interband_ε2_from_800_to_2500_nm": 29}, "structure": {"cell": {"a": 3.901, "c": 13.12}, "sites": [["Zr", "4f", "1/3", "2/3", 0.5964], ["P", "2a", 0, 0, 0], ["Te", "2c", "1/3", "2/3", 0.25]], "relaxed_in": "r²SCAN", "starting_structure": "a guess, made by putting other elements into another crystal's structure, and relaxing or resizing it with learned potentials"}, "ground_state": {"method": "r²SCAN", "program": "dft", "energy_above_hull_meV_per_atom": 0, "magnetic_order": "none"}, "notes_on_the_results": {"notes": ["The free electrons' plasma energy is 4.05 eV (4.5 across c and 3.0 along c). The plasmon is given for light polarised across c, where the crystal conducts best. That polarisation's ε₁ first rises through zero at 0.76 eV, but with an ε₂ of 38 that is too damped to count as a plasmon. The lowest zero that is sharp, or has little loss, is the plasmon at 18.40 eV.", "Up to 8 eV, the mean ε₂ of the transitions between bands has local peaks of 43 at 0.9 eV, 13 at 4.6 eV and 9.2 at 7.4 eV. For light polarised across c, the ε₂ of the transitions between bands is already over 1 at 0.3 eV, the lowest energy that is looked at, so no onset is given. A clear window, in which it stays under 1 just above the plasmon, is looked for only where the plasmon lies under 5 eV.", "At 633 nm, by axis, ε is −0.65 + 9.3i across c and 7.0 + 12i along c. Depending on the polarisation, it reflects 42% across c and 39% along c, a contrast of 3 points.", "The absorption of a small sphere of it in water has no strong, clear peak between 0.5 and 5 eV, but rises to 44 μm² per μm³ by 5 eV. The sphere's plasmon needs ε₁ near −3.5 and a small ε₂.", "From 6.29 eV to 7.28 eV, ε₁ is negative for one polarisation and positive for another, and that is the widest of several such stretches. But to count as hyperbolic it has to be larger in size than ε₂ in both, and no such range is 0.05 eV wide. Within that stretch it comes nearest at 6.44 eV, where ε is −1.7 + 7.1i across c and 0.83 + 6.6i along c."]}, "run_times": {"this_property": ["r²SCAN single point with independent-particle optics (8 atoms, 484 k-points, 117 bands, k·p interpolation between the k-points): 68 s on 4 vCPUs (AMD EPYC)."]}}